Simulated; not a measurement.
{"formula": "BiCuF5", "space_group": "C2/c", "property": "a calculation that gave no result", "of": {"calculation": "magnetocrystalline anisotropy", "settings": {"functional": "r2SCAN", "self-consistent": false}}, "method": {"name": "magnetocrystalline anisotropy, for the crystal as relaxed in r²SCAN+U (U = 3 eV on Cu)", "program": "dft"}, "notes": ["The remaining notes are on the crystal's structure and ground state.", "In our tests on five chlorides and bromides, the gap in r²SCAN with a U was up to 1.5 eV too narrow. We have tested no fluoride, whose gap may be several eV too narrow.", "r²SCAN+U can choose the wrong magnetic order, or give one to a crystal that really has none.", "Where Cu is beyond divalent, the gap and the moments can be false: r²SCAN with a U gave both to LaCuO₃, whose films are paramagnetic metals (Wang et al., arXiv:2504.07369, 2025)."], "structure": {"cell": {"a": 8.989, "b": 7.06, "c": 7.48, "beta": 114.54}, "sites": [["Bi", "4e", 0, 0.4442, 0.25], ["Cu", "4a", 0, 0, 0], ["F", "4e", 0, 0.0928, 0.25], ["F", "8f", 0.0045, 0.318, 0.9505], ["F", "8f", 0.2295, 0.0132, 0.6182]], "relaxed_in": "r²SCAN+U (U = 3 eV on Cu)", "starting_structure": "a calculated one from the Alexandria database"}, "ground_state": {"method": "r²SCAN+U", "program": "dft", "energy_above_hull_meV_per_atom": 55, "magnetic_order": "antiferromagnetic"}, "notes_on_the_results": {"notes": ["The anisotropy is not settled, since second variation couldn't be solved, and self-consistent runs alone aren't made for an order of so low a symmetry. The finest k-mesh has 45 points, with a smearing of 0.05 eV."]}, "run_times": {"this_calculation": ["r²SCAN single point with force-theorem magnetic anisotropy, stopped by an error (14 atoms, 45 k-points, spin-polarised): 32 s on 16 vCPUs (AMD EPYC).", "r²SCAN single point (14 atoms, 45 k-points, spin-polarised): 55 s on 4 vCPUs (AMD EPYC).", "pymatgen, Ewald sums of magnetic dipoles: 1 s on 4 vCPUs (Intel Xeon).", "Together these used 12 vCPU-minutes."]}}